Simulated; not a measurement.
{"formula": "Ti3GaC2", "space_group": "P6_3/mmc", "property": "surface energy and work function", "of": {"face": "(1 0 -1 0)", "termination": "half a plane of TiGa, with TiC at 0.89 Å beneath it as cut"}, "method": {"name": "r²SCAN on a slab", "program": "dft", "known_error": "In our r²SCAN tests, work functions were 0.2 eV too low on average and up to 0.7 (37 faces of 16 crystals), and five elements' mean surface energies within 21% of measurement; compounds' are untested."}, "notes": ["The surface stress is rough: in our test on one face of a metal, it went from 0.8 to 1.9 N/m with the mesh and the thickness.", "The cut leaves half of one plane on each side, and a face that ends in a whole plane can have very different values.", "The cut breaks 32.0 Ti–Ti (2.96 to 3.08 Å), 17.8 Ti–C (2.08 to 2.20 Å), 7.1 Ga–Ga (3.08 Å) and 7.1 Ti–Ga (2.83 Å) bonds per nm², for the two new faces together.", "The slab is bare and stoichiometric. A learned potential (PET-OMat) chose its cut and starting positions, from which r²SCAN relaxed it. A reconstruction may have been missed, and no other thickness was tried."], "values": {"surface_energy_J_per_m2": 2.86, "work_function_eV": 4.19, "tensile_surface_stress_averaged_over_directions_N_per_m": 0.4, "outer_atoms_move_out_from_slab_middle_A": {"Ti": -0.23, "Ga": -0.28}}, "structure": {"cell": {"a": 3.078, "c": 18.247}, "sites": [["Ti", "2a", 0, 0, 0], ["Ti", "4f", "1/3", "2/3", 0.1296], ["Ga", "2b", 0, 0, 0.25], ["C", "4f", "1/3", "2/3", 0.5709]], "relaxed_in": "r²SCAN", "starting_structure": "a calculated one from the Materials Cloud three-dimensional crystals database, as copied in the data set Massive Atomic Diversity", "slab": {"atoms": 48, "thickness_A": 10.7, "surface_cell": {"a": 3.08, "b": 18.25, "gamma": 90.0}}}, "ground_state": {"method": "r²SCAN", "program": "dft", "energy_above_hull_meV_per_atom": 0, "magnetic_order": "none"}, "notes_on_the_results": {"notes": ["Another cut of this face gives 3.16 J/m², as the mean of its two sides."]}, "run_times": {"this_property": ["The learned potential PET-OMat, screening and relaxations of candidate slabs, 4 runs: from 35 s (at most 112 atoms, 1 face) to 99 s (at most 112 atoms, 13 faces) on 16 vCPUs (AMD EPYC), summing to 4.1 min.", "r²SCAN relaxation in a fixed cell, 4 runs (cell with vacuum): from 22 s (12 atoms, 144 k-points, 4 steps) to 13 min (48 atoms, 24 k-points, 6 steps) on 16 vCPUs, summing to 33 min.", "r²SCAN single point, 4 runs (12 atoms): from 10 s (1,296 k-points) to 82 s (1,404 k-points) on 4 vCPUs (AMD EPYC), summing to 2.6 min.", "r²SCAN single point, 3 runs (54 k-points, cell with vacuum): from 69 s to 3.4 min (both of those: 48 atoms) on 16 vCPUs, summing to 6.8 min.", "Together these used 12 vCPU-hours.", "These runs were for 4 cuts of its faces together."]}}